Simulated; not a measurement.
{"material": "amorphous Nb₇₁Bi₂₉ oxide", "nominal_atomic_percent": {"Bi": 9.03, "Nb": 22.12, "O": 68.85}, "how_its_cells_were_made": "The learned potential PET-MAD-S 1.6 cooled 6 melts of about 100 atoms (starting temperature 3800 to 4200 K) at 85 to 93 K/ps, with its pressure corrected to DFT's, to 45% of their starting temperature, and then to 300 K in a few ps. VASP, in r²SCAN+rVV10 without spin, then relaxed each glass's atoms and volume at 0 K. Springs kept the hot anions from pairing. So fast a quench leaves more disorder than a real glass has, and the composition may really crystallise or unmix.", "cell": "Number 6 of 6. One cell's values scatter about the glass's.", "atoms_in_the_cell": {"Bi": 9, "Nb": 21, "O": 66}, "structure": {"method": "A learned potential's quench, last relaxed in r²SCAN+rVV10 by our DFT code.", "cubic_cell_side_angstrom": 11.164, "positions_angstrom": {"Bi": [[9.64, 6.97, 0.06], [7.27, 7.37, 6.35], [3.0, 8.44, 7.48], [2.8, 3.17, 7.91], [6.13, 2.47, 10.57], [8.6, 2.2, 5.32], [0.3, 10.94, 3.31], [1.38, 9.62, 11.11], [8.07, 8.69, 2.71]], "Nb": [[8.59, 3.8, 8.78], [2.59, 1.79, 1.18], [6.79, 9.72, 10.33], [0.95, 7.19, 2.7], [9.78, 0.98, 10.05], [2.35, 6.26, 10.58], [11.0, 8.32, 6.09], [0.7, 3.55, 10.91], [5.13, 4.28, 5.36], [4.67, 0.07, 8.5], [3.81, 4.89, 1.97], [3.32, 1.12, 4.79], [8.04, 0.71, 2.12], [9.51, 9.19, 8.66], [0.11, 5.7, 7.54], [9.45, 5.73, 3.96], [5.78, 7.11, 0.79], [8.68, 3.6, 1.39], [6.19, 10.86, 5.38], [0.45, 0.29, 6.68], [5.36, 5.63, 8.73]], "O": [[10.32, 6.4, 5.96], [2.5, 7.68, 9.4], [10.28, 11.07, 8.12], [2.56, 1.68, 3.18], [3.54, 2.67, 5.82], [2.58, 6.39, 2.79], [10.55, 2.79, 9.64], [0.14, 0.17, 10.69], [6.27, 6.18, 10.31], [6.04, 9.86, 8.54], [0.8, 7.89, 4.45], [7.28, 0.5, 6.52], [4.84, 0.38, 4.05], [0.78, 4.16, 6.98], [6.08, 5.85, 5.29], [7.17, 10.63, 1.01], [7.94, 8.36, 9.15], [6.92, 4.55, 8.26], [3.17, 10.3, 8.93], [8.97, 4.34, 4.96], [8.0, 4.09, 10.84], [9.57, 10.73, 2.34], [10.66, 9.99, 5.06], [7.37, 0.21, 3.82], [8.97, 2.39, 2.91], [9.25, 1.57, 0.55], [5.31, 8.76, 11.03], [5.56, 5.23, 1.57], [1.53, 6.91, 6.93], [6.36, 2.98, 5.24], [8.43, 7.29, 4.45], [1.01, 7.07, 0.59], [1.07, 9.5, 7.05], [1.97, 11.08, 5.21], [10.41, 8.79, 10.45], [3.81, 6.69, 0.65], [4.04, 4.38, 3.75], [1.66, 1.28, 7.56], [0.04, 5.57, 3.31], [7.0, 2.28, 1.37], [2.18, 2.43, 10.43], [8.38, 5.13, 2.42], [4.06, 3.02, 1.3], [3.78, 5.12, 9.63], [4.51, 1.95, 8.6], [7.95, 1.99, 9.4], [2.14, 4.67, 0.75], [5.2, 7.19, 7.84], [1.0, 9.21, 2.13], [8.58, 10.62, 9.94], [10.38, 4.26, 0.79], [1.04, 5.14, 9.61], [9.18, 8.91, 6.73], [9.9, 7.46, 2.17], [0.79, 2.35, 1.32], [6.14, 7.65, 2.5], [4.55, 11.14, 6.53], [10.81, 1.42, 5.48], [9.72, 5.34, 8.71], [5.74, 0.34, 10.26], [7.73, 8.06, 0.52], [4.49, 4.6, 7.16], [6.36, 9.0, 5.39], [10.73, 7.77, 8.17], [2.8, 0.03, 0.84], [9.11, 3.03, 7.25]]}}, "density": {"method": "The volume that VASP's r²SCAN+rVV10 gave after the learned potential's quench.", "known_error": "It was 4% from the measured density (root mean square) in 45 oxide glasses and dense films.", "g_per_cm3": 5.83}, "thermal_conductivity": {"method": "Calculated by the harmonic theory of Allen and Feldman, in r²SCAN+rVV10 without spin, by our plane-wave PAW DFT code. That relaxed the cell's atoms again at its volume, to 0.003 eV/Å, and found its force constants by perturbation theory, at 500 eV and Γ. They were interpolated to 4×4×4 wavevectors, with the long-ranged forces of the Born charges. A mode's diffusivity sums its couplings to the others by the heat flux, and we gave that sum's delta function a Gaussian's standard deviation of 1.1 meV, which is four spacings of the lower half of the modes. The modes have Bose–Einstein statistics, and the structure is frozen at every temperature. Anharmonicity, the long free paths of sound waves, any electrons' heat and a film's interfaces are left out.", "known_error": "It usually reads low, and it failed its check on films. For about 55 bulk oxide glasses at room temperature, it gave a median 0.8 of the measured value, and 0.65 to 1.1 for eight in ten. About a quarter of those were measured as diffusivities, which we multiplied by our own heat capacities. For 19 oxide and nitride films the median was 0.8 too, but that range was 0.5 to 1.6, and it predicted the changes between one laboratory's films no better than assuming none. In–Zn and In–Ga–Zn oxides read 0.45 to 0.75, and no oxide of Hf or Zr could be checked. Other temperatures are nearly unchecked, and the cold values can be much lower still, as Si₃N₄'s was at 100 K.", "at_300_k_w_per_m_k": 0.69, "along_x_y_and_z_at_300_k_w_per_m_k": [0.657, 0.694, 0.719], "by_temperature_w_per_m_k": {"100 K": 0.352, "150 K": 0.483, "200 K": 0.576, "250 K": 0.642, "300 K": 0.69, "400 K": 0.751, "500 K": 0.786, "600 K": 0.807}}, "dielectric_response": {"method": "Perturbation theory in r²SCAN+rVV10 by our DFT code, on a shifted 2×2×2 mesh, with the ions' part from the harmonic modes at Γ. One soft mode can dominate that part in a cell.", "known_error": "These weren't themselves checked against measurements. In 356 oxide cells both constants were a median 2% above those of a method in VASP, whose static constant erred by about 25% against measured oxides. That one was 1.6 to 1.8 times too high for five of nine films with much La or Zr, and only 0.4 to 0.6 of the four highest measured constants, those of Nb₂O₅, SrTa₂O₆, LaLuO₃ and a bismuth borate.", "electronic_dielectric_constant": 4.94, "static_dielectric_constant": 26.9, "mean_born_charges_e": {"Bi": 4.69, "Nb": 6.12, "O": -2.59}}, "run_times": ["r²SCAN+rVV10 relaxation, perturbation theory with a field and Allen–Feldman sums in our DFT code (96 atoms): 618 s on 16 vCPUs (AMD EPYC)."]}